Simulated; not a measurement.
{"formula": "YFeCuSi2", "space_group": "I-4m2", "property": "relaxed structure and formation energy", "method": {"name": "r²SCAN", "program": "dft", "known_error": "On magnetic metals in our tests, it missed measured formation enthalpies by 0.08 eV per atom and volumes by 2% on average. Its competing phases and elements may have used any of our builds. Put on one zero, their energies agreed within 0.13 meV per atom in nine of ten, but about one magnetic run in fifty ended in another state."}, "notes": ["A learned potential took the relaxation's first steps, and DFT finished it. No distortion of lower symmetry was looked for, except any that an order of spins or orbitals brings, so the crystal may be unstable against one.", "The hull is built from a list of measured and predicted phases of these elements, in the same method. Most of those were relaxed by a learned potential and then loosely by DFT, which in a few left the potential's cell as it was.", "In our tests the cohesive energies of 22 transition metals missed by 0.4 eV per atom on average, and a compound carries its elements' errors in proportion.", "The states at the Fermi level are averaged over about 0.1 eV.", "The formation energy is relative to hcp Y (ferromagnetic in r²SCAN, unlike the real metal; the moments lower that metal by about 40 meV per Y atom), ferromagnetic bcc Fe, fcc Cu and diamond Si.", "Our list of phases has no other structure of this formula, so none was compared.", "r²SCAN puts the magnetic metals Cr, Fe and Co too low in energy beside many of their compounds, so one that has been made can seem unstable, most of all where that element is among its competing phases. In our tests, the formation energies of CoSb, Co₂P, Zr₂Co, HfCo₂, FeGe, FeSi and Cr₃Si lay about 0.1 to 0.2 eV per atom above measured ones, but those of Pt's alloys with Cr or Fe (CrPt₃, FePt, FePt₃ and Fe₃Pt) lay about as far below.", "r²SCAN can give a metal moments that are too large, or that the real one lacks, and can choose the wrong order."], "values": {"formation_energy_eV_per_atom": -0.583, "energy_above_hull_meV_per_atom": 22, "cohesive_energy_eV_per_atom": 4.99, "band_gap_eV": 0.0, "states_at_fermi_level_per_eV_per_atom": 0.41, "unenhanced_sommerfeld_coefficient_mJ_per_K2_per_mol_of_atoms": 0.96, "density_g_per_cm3": 5.64, "volume_Å3_per_atom": 15.56, "magnetic_order": "antiferromagnetic", "kind_of_order_is_decided_in_this_method": true, "net_moment_μB_per_formula_unit": 0.0, "dimensions_of_bonding": 3, "is_polar": false, "nearest_neighbours_Å": {"Cu–Si": 2.35, "Fe–Si": 2.35, "Y–Si": 3.07}, "neighbours": {"Y": "8 Si at 3.07 Å, 4 Fe at 3.16 Å and 4 Cu at 3.16 Å", "Fe": "4 Si at 2.35 Å, 4 Cu at 2.82 Å and 4 Y at 3.16 Å", "Cu": "4 Si at 2.35 Å, 4 Fe at 2.82 Å and 4 Y at 3.16 Å", "Si": "2 Fe at 2.35 Å, 2 Cu at 2.35 Å, 1 Si at 2.42 Å and 4 Y at 3.07 Å"}, "shortest_distances_of_other_pairs_Å": {"Y–Y": 3.99, "Fe–Fe": 3.99, "Cu–Cu": 3.99}, "lowest_mixture_of_other_formulas": [{"formula": "YCu2Si2", "space_group": "I4/mmm", "share_of_atoms": 0.5, "formation_energy_eV_per_atom": -0.632, "structure_is_from": "the Materials Project"}, {"formula": "YFe2Si2", "space_group": "I4/mmm", "share_of_atoms": 0.5, "formation_energy_eV_per_atom": -0.578, "structure_is_from": "the Materials Project"}], "energy_above_that_mixture_meV_per_atom": 22}, "structure": {"cell": {"a": 3.986, "c": 9.792}, "sites": [["Y", "2a", 0, 0, 0], ["Fe", "2c", 0, 0.5, 0.25], ["Cu", "2d", 0, 0.5, 0.75], ["Si", "4e", 0, 0, 0.3764]], "relaxed_in": "r²SCAN", "before_relaxation": {"source": "a calculated one from the Open Quantum Materials Database", "space_group": "I-4m2", "cell": {"a": 3.963, "c": 9.809}, "sites": [["Y", "2a", 0, 0, 0], ["Fe", "2c", 0, 0.5, 0.25], ["Cu", "2d", 0, 0.5, 0.75], ["Si", "4e", 0, 0, 0.3769]]}}, "run_times": {"relaxation_and_ground_state": ["The learned potential PET-OMat, first guess at the structure, which DFT may not use (5 atoms): 7 s on 4 vCPUs (Intel Xeon).", "r²SCAN single point, 10 runs: from 7 s (5 atoms, 576 k-points, light settings) to 35 s (10 atoms, 288 k-points, spin-polarised, light settings) on 4 vCPUs (AMD EPYC), summing to 3.2 min.", "r²SCAN single point, 3 runs (10 atoms, spin-polarised): from 15 s (288 k-points, light settings) to 25 s (560 k-points) on 16 vCPUs (AMD EPYC), summing to 55 s.", "r²SCAN relaxation (5 atoms, 512 k-points, spin-polarised, 6 steps): 27 s on 4 vCPUs (AMD EPYC).", "r²SCAN relaxation (10 atoms, 240 k-points, spin-polarised, 5 steps): 20 s on 16 vCPUs (AMD EPYC).", "r²SCAN single point (5 atoms, 576 k-points, spin-polarised, light settings): 41 s on 4 vCPUs (AMD EPYC).", "r²SCAN single point with band energies (10 atoms, 560 k-points, bands at 252 k-points, spin-polarised): 45 s on 16 vCPUs (AMD EPYC).", "Together these used 50 vCPU-minutes."]}}